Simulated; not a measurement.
{"formula": "C2H5N11O2", "space_group": "P-1", "property": "orbital make-up of the electronic states", "method": {"name": "r²SCAN+rVV10, with Löwdin's projections of the states", "program": "our DFT code", "known_error": "In our tests on 61 crystals, our DFT code and VASP agreed within 0.05 eV on a centre and 1 point on a share nine times in ten, but another choice of orbitals often changes a share by 10 to 60% of itself, and typically moves a centre by 0.1 eV, or by 0.3 for an early metal's d and 0.7 for a metal's p."}, "notes": ["Our DFT code projects the states on free atoms' orbitals, made orthogonal by Löwdin's method, and our own script averages over energy, so counts and shares are approximate.", "A shell's centre is the mean energy of the middle 80% of its filled states, over all its element's atoms, and its marks are the means around their 10% and 90% points. Its count includes its share of the bonds, so a formally empty shell has one too.", "Energies are from the valence-band top, and states are counted down to −12 eV. A shell may have gaps between its marks, so its centre is a mean and needn't be a level. Weight in a distant band can pull a mark far out, and the centre too.", "The shares of the highest filled and the lowest empty state are means over any states that are degenerate with them. Those within 0.3 eV can differ, since a flatter band nearby can outweigh that state.", "The rest of the states lies in shells that aren't named, such as most elements' outer s, or in no orbital, as between the atoms.", "The remaining notes are on the crystal's structure and ground state.", "In a crystal of molecules, the gap in r²SCAN+rVV10 was typically 35 to 45% narrower than by G₀W₀ in our tests."], "caution": "Some of these results are doubtful; see the notes after them.", "structure": {"cell": {"a": 6.992, "b": 7.202, "c": 8.709, "alpha": 68.28, "beta": 86.98, "gamma": 78.79}, "sites": [["C", "2i", 0.028, 0.286, 0.3382], ["C", "2i", 0.4455, 0.1443, 0.8006], ["H", "2i", 0.0012, 0.7526, 0.937], ["H", "2i", 0.111, 0.9475, 0.6374], ["H", "2i", 0.2074, 0.8525, 0.8915], ["H", "2i", 0.2191, 0.5999, 0.9271], ["H", "2i", 0.3278, 0.5569, 0.2917], ["O", "2i", 0.2964, 0.883, 0.3636], ["O", "2i", 0.4909, 0.1012, 0.3093], ["N", "2i", 0.095, 0.2258, 0.4952], ["N", "2i", 0.109, 0.4356, 0.2335], ["N", "2i", 0.1129, 0.7953, 0.7041], ["N", "2i", 0.135, 0.7454, 0.8772], ["N", "2i", 0.234, 0.2075, 0.9612], ["N", "2i", 0.2224, 0.3411, 0.489], ["N", "2i", 0.2264, 0.4626, 0.3358], ["N", "2i", 0.2947, 0.0769, 0.8862], ["N", "2i", 0.3455, 0.3467, 0.9201], ["N", "2i", 0.4391, 0.9536, 0.2989], ["N", "2i", 0.4818, 0.309, 0.8184]], "relaxed_in": "r²SCAN+rVV10", "starting_structure": "a measured one from the Crystallography Open Database"}, "values": {"filled_shells": {"C 2p": {"electrons_per_atom": 2.1, "centre_eV": -6.14, "lower_mark_eV": -11.6, "upper_mark_eV": -1.6}, "H 1s": {"electrons_per_atom": 0.5, "centre_eV": -8.09, "lower_mark_eV": -10.9, "upper_mark_eV": -4.5}, "O 2p": {"electrons_per_atom": 4.3, "centre_eV": -3.74, "lower_mark_eV": -8.6, "upper_mark_eV": -1.5}, "N 2p": {"electrons_per_atom": 3.2, "centre_eV": -5.23, "lower_mark_eV": -10.3, "upper_mark_eV": -1.4}}, "shares_within_0.3_eV_of_the_valence_band_top_percent": {"N 2p": 86, "C 2p": 6, "H 1s": 2, "O 2p": 1, "the rest": 5}, "shares_within_0.3_eV_of_the_conduction_band_bottom_percent": {"N 2p": 48, "O 2p": 47, "C 2p": 2, "the rest": 3}, "shares_of_the_highest_filled_state_percent": {"N 2p": 85, "C 2p": 6, "H 1s": 2, "O 2p": 1, "the rest": 5}, "shares_of_the_lowest_empty_state_percent": {"O 2p": 47, "N 2p": 47, "C 2p": 2, "the rest": 3}}, "ground_state": {"method": "r²SCAN+rVV10", "program": "our DFT code", "energy_above_hull_meV_per_atom": 477, "magnetic_order": "none"}, "notes_on_the_results": {"notes": ["What a shell has below the lowest energy that is counted, as in the 2s bands of N, O and F, is left out, so its count can be short. That limit may run through a band here, so the marks and centres of C 2p, H 1s and N 2p may depend on it."]}, "run_times": {"this_property": ["Our DFT code, r²SCAN+rVV10 single point with density of states (40 atoms, 48 k-points, 504-point k-mesh for the density of states): 78 s on 16 vCPUs (AMD EPYC)."]}}